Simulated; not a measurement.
{"formula": "Ag4ZnGa5", "space_group": "C2/m", "property": "relaxed structure and formation energy", "method": {"name": "r²SCAN", "program": "dft", "known_error": "On alloys and other crystals with few anions or none in our tests, it missed measured formation enthalpies by 0.05 eV per atom and volumes by 1.5% on average. Its competing phases and elements may have used any of our builds. Put on one zero, their energies agreed within 0.13 meV per atom in nine of ten, but about one magnetic run in fifty ended in another state."}, "notes": ["A learned potential took the relaxation's first steps, and DFT finished it. No distortion of lower symmetry was looked for, except any that an order of spins or orbitals brings, so the crystal may be unstable against one.", "The hull is built from a list of measured and predicted phases of these elements, in the same method. Most of those were relaxed by a learned potential and then loosely by DFT, which in a few left the potential's cell as it was.", "In our tests the cohesive energies of 22 transition metals missed by 0.4 eV per atom on average, and a compound carries its elements' errors in proportion.", "The states at the Fermi level are averaged over about 0.1 eV.", "A label such as Ag1 counts that element's sites, in the structure's order.", "The formation energy is relative to fcc Ag, hcp Zn and α-Ga.", "Our list of phases has no other structure of this formula, so none was compared."], "structure": {"cell": {"a": 12.484, "b": 3.325, "c": 8.511, "beta": 89.5}, "sites": [["Ag", "4i", 0.1703, 0, 0.2479], ["Ag", "4i", 0.4702, 0, 0.2473], ["Zn", "2a", 0, 0, 0], ["Ga", "2c", 0, 0, 0.5], ["Ga", "4i", 0.3302, 0, 0.4884], ["Ga", "4i", 0.3321, 0, 0.0128]], "relaxed_in": "r²SCAN", "before_relaxation": {"source": "a calculated one from the Alexandria database", "space_group": "C2/m", "cell": {"a": 13.595, "b": 3.132, "c": 8.643, "beta": 90.53}, "sites": [["Ag", "4i", 0.1645, 0, 0.2516], ["Ag", "4i", 0.475, 0, 0.2468], ["Zn", "2a", 0, 0, 0], ["Ga", "2c", 0, 0, 0.5], ["Ga", "4i", 0.3266, 0, 0.4573], ["Ga", "4i", 0.3301, 0, 0.0292]]}}, "values": {"formation_energy_eV_per_atom": 0.073, "energy_above_hull_meV_per_atom": 94, "cohesive_energy_eV_per_atom": 2.64, "band_gap_eV": 0.0, "states_at_fermi_level_per_eV_per_atom": 0.28, "unenhanced_sommerfeld_coefficient_mJ_per_K2_per_mol_of_atoms": 0.66, "density_g_per_cm3": 7.95, "volume_Å3_per_atom": 17.66, "magnetic_order": "none", "dimensions_of_bonding": 3, "is_polar": false, "nearest_neighbours_Å": {"Ga–Ga": 2.61, "Ag–Ga": 2.65, "Zn–Ga": 2.68}, "neighbours": {"Ag1": "7 Ga at 2.77 to 3.01 Å, 4 Ag (2 at 3.00 and 2 at 3.33 Å) and 1 Zn at 3.01 Å", "Ag2": "4 Ga (1 at 2.65, 1 at 2.68 and 2 at 2.75 Å), 2 Zn at 2.71 Å and 4 Ag (2 at 3.00 and 2 at 3.33 Å) [2 more Ga at 3.30 to 3.37 Å]", "Zn": "4 Ga at 2.68 Å and 6 Ag (4 at 2.71 and 2 at 3.01 Å)", "Ga1": "4 Ga at 2.70 Å and 6 Ag (4 at 2.75 and 2 at 3.01 Å)", "Ga2": "4 Ga (2 at 2.61 and 2 at 2.70 Å) and 4 Ag (1 at 2.68, 2 at 2.79 and 1 at 2.87 Å)", "Ga3": "4 Ag (1 at 2.65, 2 at 2.77 and 1 at 2.83 Å), 2 Ga at 2.65 Å and 2 Zn at 2.68 Å"}, "shortest_distances_of_other_pairs_Å": {"Zn–Zn": 3.33}, "lowest_mixture_of_other_formulas": [{"formula": "Ag4ZnGa", "space_group": "Pnma", "share_of_atoms": 0.6, "formation_energy_eV_per_atom": -0.036, "structure_is_from": "Alexandria"}, {"formula": "Ga", "share_of_atoms": 0.4}], "energy_above_that_mixture_meV_per_atom": 94}, "notes_on_the_results": {"notes": ["No lower state came from starting with parallel spins."]}, "run_times": {"relaxation_and_ground_state": ["The learned potential PET-MAD, first guess at the structure, which DFT may not use (10 atoms): 12 s on 4 vCPUs (AMD EPYC).", "r²SCAN single point, 2 runs (10 atoms): 15 s (225 k-points, light settings) and 20 s (60 k-points, spin-polarised) on 4 vCPUs (AMD EPYC).", "r²SCAN single point, 3 runs (10 atoms): from 8 s (225 k-points, spin-polarised, light settings) to 11 s (480 k-points) on 16 vCPUs (AMD EPYC), summing to 28 s.", "r²SCAN relaxation, 3 runs (10 atoms): from 12 s (240 k-points, 4 steps) to 21 s (480 k-points, 6 steps) on 16 vCPUs (AMD EPYC), summing to 54 s.", "r²SCAN single point with band energies (10 atoms, 288 k-points, bands at 347 k-points): 10 s on 16 vCPUs (AMD EPYC).", "Together these used 28 vCPU-minutes."]}}